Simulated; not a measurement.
{"formula": "Cs4Ga5Al", "space_group": "C2", "property": "spin–orbit splittings at the band edges", "method": {"name": "r²SCAN with spin–orbit coupling", "program": "dft", "known_error": "In our tests on 11 semiconductors with no atom heavier than tellurium, r²SCAN's split-off energies were typically 5% under the measured ones (in Carrier and Wei, arXiv:cond-mat/0403409), while its gaps are usually too narrow, and its spin splittings have had only one test against measurement (Sakano et al., arXiv:1205.3005)."}, "notes": ["The bands, and so the gap, were made self-consistent with spin–orbit coupling, with no atom moved.", "Coordinates of k are in the reciprocal axes of the conventional cell."], "caution": "The crystal's structure or ground state is in some doubt; see the notes after the results.", "structure": {"cell": {"a": 16.777, "b": 6.177, "c": 12.327, "beta": 131.02}, "sites": [["Cs", "4c", 0.1052, 0, 0.3641], ["Cs", "4c", 0.2279, 0.4974, 0.8324], ["Ga", "2a", 0, 0.8055, 0], ["Ga", "4c", 0.0511, 0.5094, 0.9211], ["Ga", "4c", 0.1538, 0.4991, 0.2043], ["Al", "2a", 0, 0.2065, 0]], "relaxed_in": "r²SCAN", "starting_structure": "a calculated one from the Alexandria database"}, "values": {"r²SCAN_gap_without_the_coupling_eV": 0.38, "r²SCAN_gap_with_the_coupling_eV": 0.38, "valence_top_at": "near k = (0, 0.54, 0)", "conduction_bottom_at": "zone-boundary point k = (0, 0, 0.5)", "valence_spin_splitting_meV": 3, "conduction_spin_splitting_meV": 0, "conduction_spin_splitting_coefficient_α_eV_Å": "under 0.05"}, "ground_state": {"method": "r²SCAN", "program": "dft", "energy_above_hull_meV_per_atom": 53, "magnetic_order": "none"}, "notes_on_the_results": {"notes": ["Without the coupling, neither edge is a threefold level that lies clear of the other bands, so no split-off energy is given.", "Spins at the valence edge: the band's two branches lie 3.1 meV apart. The edge is a valley away from the k-points at which time reversal makes them meet, so it has no linear coefficient.", "Spins at the conduction edge: the band's two branches lie within 1 meV of each other. Near the zone-boundary point k = (0, 0, 0.5) they have no splitting that is linear in k, or one with a coefficient under 0.05 eV Å. The fit gives about 0.028, which is too small to be resolved here.", "The remaining notes are on the crystal's structure and ground state.", "In r²SCAN, a gap as narrow as this crystal's is often half the real one, or less."]}, "run_times": {"this_property": ["r²SCAN+SOC single point with band energies (10 atoms, 36 k-points, with a search for the band edges over many further k-points): 2.8 min on 16 vCPUs (Intel Xeon)."]}}